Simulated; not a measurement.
{"formula": "Nb5WMo6", "space_group": "Immm", "property": "plasma frequency and Fermi velocity", "method": {"name": "r²SCAN", "program": "The DFT code and BoltzTraP2 26.3.1", "known_error": "In our tests on 28 metals, its plasma frequencies missed the measured ones by 13% in the median and were mostly too high, most of all in the magnets Fe and FeSn, at 1.7 and 2.6 times the measured."}, "notes": ["BoltzTraP2 interpolated the bands from 3306 irreducible k-points. The sums over the Fermi surface are at 300 K, without spin–orbit coupling. The plasma frequency is Drude's, unscreened. All electrons are taken to have one mean free path λ, which isn't calculated. Correlations that make electrons heavier are left out."], "structure": {"cell": {"a": 4.539, "b": 6.412, "c": 13.617}, "sites": [["Nb", "2a", 0, 0, 0], ["Nb", "4i", 0, 0, 0.3343], ["Nb", "4j", 0.5, 0, 0.1668], ["W", "2d", 0.5, 0, 0.5], ["Mo", "4h", 0, 0.2471, 0.5], ["Mo", "8l", 0, 0.2515, 0.1653]], "relaxed_in": "r²SCAN", "starting_structure": "a calculated one from the Alexandria database"}, "values": {"plasma_frequency_eV": 7.55, "rms_fermi_velocity_1e5_m_per_s": 8.37, "resistivity_times_mean_free_path_1e-16_ohm_m2": 7.5, "lowest_plasma_frequency_eV": 7.13, "highest_plasma_frequency_eV": 7.97, "resistivity_times_mean_free_path_along_best_axis_1e-16_ohm_m2": 6.85, "resistivity_times_mean_free_path_along_worst_axis_1e-16_ohm_m2": 8.38}, "ground_state": {"method": "r²SCAN", "program": "dft", "energy_above_hull_meV_per_atom": 3, "magnetic_order": "none"}, "notes_on_the_results": {"notes": ["The plasma frequency is 7.97 eV along b, 7.53 along c and 7.13 along a, with a root mean square of 7.55. On their own k-mesh, these sums have 0.51 states per eV and atom at the Fermi level.", "The resistivity times λ is 6.85 × 10⁻¹⁶ Ω m² along b, 7.42 along c and 8.38 along a, with a harmonic mean of 7.50."]}, "run_times": {"this_property": ["r²SCAN single point with band energies, 12 runs (12 atoms, 240 k-points): from 11 s (bands at 77 k-points) to 38 s (bands at 1,102 k-points) on 16 vCPUs (AMD EPYC), summing to 5.0 min.", "BoltzTraP2, band interpolation and Boltzmann transport, 4 runs (12 atoms, 11 bands): from 10 s (77 irreducible k-points) to 27 s (1,178 irreducible k-points) on 4 vCPUs (AMD EPYC), summing to 71 s.", "BoltzTraP2, band interpolation and Boltzmann transport (12 atoms, 11 bands, 3,306 irreducible k-points): 65 s on 32 vCPUs (AMD EPYC).", "Together these used 2.0 vCPU-hours."]}}